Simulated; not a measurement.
{"formula": "Ca2NF", "space_group": "Fd-3m", "property": "point defect", "of": {"defect": "interstitial Ca"}, "method": {"name": "DD-RSH-CAM supercell at one k-point, with the atoms held where r²SCAN left them after a search in PBEsol, and corrected for its size", "program": "VASP 6.6.1, with our DFT code for the band gap and the permittivities, and pydefect 0.10.1 for the correction", "known_error": "This sort of defect wasn't checked systematically, but donors' levels deeper than 0.1 eV were 0.4 eV from measured ones on average, and anion vacancies' 0.2 eV."}, "notes": ["Only its likeliest places were calculated, so a lower one may have been missed. Only the nearest neighbours are listed, so longer bonds may be left out.", "In our tests on seven alkali halides, DD-RSH-CAM's gap was within 0.45 eV of the measured one in five, and 0.8 and 1.3 eV too wide in the two fluorides. So this gap may be too wide, and levels may lie nearer one edge or both than is given.", "The remaining notes are on the crystal's structure and ground state.", "The gap in r²SCAN is typically 20 to 30% too narrow, by our tests."], "caution": "Some of these results are doubtful; see the notes after them.", "values": {"host_band_gap_eV": 3.86, "stable_charges": [2], "further_charges_may_be_stable": true, "transition_levels": []}, "structure": {"origin_choice": 2, "cell": {"a": 9.93}, "sites": [["Ca", "32e", 0.2396, 0.2396, 0.2396], ["N", "16c", 0, 0, 0], ["F", "16d", 0.5, 0.5, 0.5]], "relaxed_in": "r²SCAN", "starting_structure": "a calculated one from the Open Quantum Materials Database"}, "ground_state": {"method": "r²SCAN", "program": "our DFT code", "energy_above_hull_meV_per_atom": 0, "magnetic_order": "none"}, "notes_on_the_results": {"notes": ["Charges from +2 to −4 were calculated, in a supercell of 64 atoms whose images lie 9.9 Å apart. There, at one mean-value k-point, away from Γ, VASP relaxed 19 defect structures with PBEsol, and then, with r²SCAN, the best at each charge that the defect held. A relaxation stops, often at its first step in the second functional, once it is predicted to gain under 4 meV more in the first or 8 meV in the second, and that gain is counted. One that runs out of steps may have up to 50 meV left. The size correction (after Kumagai and Oba) uses a static permittivity of 17.0.", "VASP then ran DD-RSH-CAM on seven of the defect's structures and on the perfect cell, with the atoms held. Those are the states that were stable in r²SCAN or might become so, and the hybrid hasn't tested any other charge. The valence-band top is the perfect cell's highest level, moved by r²SCAN's step from its k-point to the true top, and the gap of 3.9 eV is DD-RSH-CAM's by our DFT code. DD-RSH-CAM's share of exact exchange falls from 100% at short range to 25% at long range, which is the inverse of the crystal's electronic permittivity, and is half way between at 0.4 Å.", "The study in r²SCAN has these doubts. A charge more negative than 0 would be unusual for this defect, and isn't counted. Whether a charge more negative than +2 is stable isn't known, since that turns on an energy that this method can't give. The hybrid ran only on its structures, so a level beside a charge of −1 isn't settled here either.", "As the Fermi level rises through the gap, the defect's charge seems to go from +2 to −1, then −3. (+2/−1) isn't settled: at a charge of 0, a further hole may well be held like the one before it, but this method can't show by how much. Whatever that state's energy, the charges +1 and −1 cross 1.73 eV above the valence-band top and 2.13 eV below the conduction-band bottom, so the acceptor level is at least that deep. The charge of +2 may not be stable at all, since the state at a charge of 0 may lie lower. (−1/−3) isn't settled, and came out 3.75 eV above the valence-band top and 0.11 eV below the conduction-band bottom. It takes more than one electron at once, but there the charge −2 lies 0.00 eV higher, so near that a negative U isn't shown.", "Counting from the valence-band top, the study from r²SCAN's energies, in HSE06's gap of 3.0 eV, has (+2/−1) unsettled at 1.57 eV. Not all of that study's levels are settled.", "At a charge of +2, it has 4 N at 2.18 Å and 4 Ca at 2.45 Å. At a charge of −1, with one unpaired electron and 31% of the atoms' spin on one Ca, it has 2 N at 2.21 Å and 4 Ca at 2.60 to 2.65 Å, and 2 F atoms have moved 2.2 Å away from it. At a charge of −3, with one unpaired electron, it has 2 N at 2.25 Å and 4 Ca at 2.55 to 2.61 Å, and 2 F atoms have moved 2.4 Å away from it.", "That near the conduction-band bottom, and at so high a charge, (−1/−3) may not lie in the gap at all, given the error of the correction for the cell's size. At a charge of −1 or −3 the defect has more electrons than its kind usually holds. The extra electrons may be trapped on the host's atoms beside it, and no run shows whether they would be lower if trapped far away.", "These further numbers aren't settled. By DD-RSH-CAM's own states, at +2, +1, 0, −1, −2, −3 and −4, (0/−1) lies 0.56 eV inside the valence band, and (+2/−1) lies 1.91 eV below the conduction-band bottom.", "Another form of this crystal is 4 meV per atom lower, so this one may be unstable to a distortion that this supercell can't hold."]}, "run_times": {"this_property": ["Our DFT code, r²SCAN DFPT permittivity and Born charges with their ground state (16 atoms, 4×4×4 k-mesh, further k-points of its own for the field's response): 15 s on 16 vCPUs (AMD EPYC).", "Our DFT code, RPA@r²SCAN dielectric matrix at one q-point with its ground state (16 atoms, 4 k-points, 1,021 empty bands, 150 eV screening cutoff): 18 s on 16 vCPUs (AMD EPYC).", "Our DFT code, DD-RSH-CAM single point (16 atoms, 4×4×4 k-mesh): 36 s on 16 vCPUs (AMD EPYC).", "Our DFT code, r²SCAN single point (16 atoms, 4×4×4 k-mesh): 9 s on 4 vCPUs (AMD EPYC).", "Our DFT code, HSE06 single point (16 atoms, 4×4×4 k-mesh): 20 s on 16 vCPUs (AMD EPYC).", "Our DFT code, r²SCAN single point with band energies (16 atoms, 4×4×4 k-mesh, bands at 4 k-points): 9 s on 4 vCPUs (AMD EPYC).", "Our DFT code, r²SCAN DFPT Γ-point phonons, permittivity and Born charges with their ground state (16 atoms, 4×4×4 k-mesh, further k-points of its own for the field's response): 19 s on 16 vCPUs (AMD EPYC).", "pydefect, finite-size charge corrections, 31 runs: 2 to 3 s each on 4 vCPUs, summing to 65 s.", "Its runs, timed or not, include those on the perfect crystal, and the semilocal search for the defect's structures."]}}